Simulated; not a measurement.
{"formula": "NbMoS4", "space_group": "Pm", "property": "refractive index and optical absorption", "method": {"name": "r²SCAN+rVV10 by independent particles, moved to HSE06's gap, without excitons, local fields, phonons or spin–orbit coupling", "program": "dft", "known_error": "We have no test on magnets, and in our tests on 54 other crystals with direct gaps over 1.2 eV, it missed the refractive index measured below the gap by 3% on average."}, "notes": ["The onsets share the error of HSE06's gap. We have no test on such magnets, and in our tests on 44 magnetic insulators of 3d metals HSE06 missed the measured gap by 0.7 eV on average.", "The remaining notes are on the crystal's structure and ground state.", "r²SCAN+rVV10 can choose the wrong magnetic order, or give one to a crystal that really has none."], "caution": "Some of these results are doubtful; see the notes after them.", "structure": {"cell": {"a": 5.665, "b": 3.268, "c": 6.349, "beta": 107.42}, "sites": [["Nb", "1a", 0, 0, 0], ["Mo", "1b", 0.4888, 0.5, 0.9996], ["S", "1a", 0.5717, 0, 0.7485], ["S", "1a", 0.7401, 0, 0.2505], ["S", "1b", 0.0777, 0.5, 0.7407], ["S", "1b", 0.2514, 0.5, 0.2578]], "relaxed_in": "r²SCAN+rVV10", "starting_structure": "a calculated one from the Materials Project"}, "values": {"refractive_index_at_long_wavelengths": 5.16, "electronic_permittivity": 26.6, "refractive_index_at_589_nm": 3.13, "refractive_index_at_589_nm_by_polarisation": {"perpendicular to the ab plane": 2.57, "along a": 3.26, "along b": 3.5}, "birefringence_at_long_wavelengths": 1.93, "birefringence_at_589_nm": 0.924, "abbe_number": null, "onset_of_direct_absorption_at_1_per_μm_eV": 0.74, "onset_above_band_gap_eV": 0.14, "onset_of_direct_absorption_at_10_per_μm_eV": 0.74, "direct_absorption_at_589_nm_per_μm": 0.87, "efficiency_of_an_ideal_solar_cell_0.5_μm_thick_by_direct_absorption_percent": 16.3}, "ground_state": {"method": "r²SCAN+rVV10", "program": "dft", "energy_above_hull_meV_per_atom": 13, "magnetic_order": "antiferromagnetic"}, "notes_on_the_results": {"notes": ["Every transition is moved up by 0.43 eV, which makes the least direct gap 0.74 eV, as in HSE06. The band gap in HSE06 is 0.60 eV, and without phonons nothing is absorbed between the two.", "The transition across r²SCAN+rVV10's least direct gap is weak: its Kane energy 2|p|²/m is 0.26 eV, as a mean over polarisations. No transition at that point up to 3.0 eV higher has a mean Kane energy of 1 eV. But absorption is strong just above that gap, so the transition across the least direct gap doesn't describe the edge.", "Up to 8 eV, the mean ε₂, smoothed by 0.1 eV, has peaks of 54 at 0.8 eV, 11 at 3.3 eV and 12 at 5.7 eV.", "Light of 589 nm lies above the direct gap, so the index there is the real part of a complex one, which we haven't tested and which can change fast with the wavelength. The mean index rises by 1.1585 from 656 to 486 nm, for an Abbe number of 1.9, which doesn't count, since the crystal absorbs at or near those wavelengths.", "Sunlight (AM1.5G) offers 62.3 mA/cm² above the band gap of 0.60 eV, of which a film 500 nm thick on a mirror, with no reflection at its front, absorbs 54.3 by direct transitions. With only the radiative loss of a perfect absorber with that gap, a film's efficiency would be 16.3%. That is as uncertain as the absorption near the edge.", "The shift exceeds the gap that it corrects, so the strength of the absorption near the edge is uncertain. Where that absorption is strong, the index is uncertain too, even at long wavelengths. In a magnet one shift for all transitions is crude, and those within an ion's own shell, which colour many such crystals, are missing. Local fields would lower the index and the absorption most for light polarised perpendicular to its layers. In our tests on four layered semiconductors, that index less the one within the layers was 0.2 to 0.6 too high, so a large birefringence may be half the real one, and a small one many times too small or of the wrong sign.", "HSE06 can hold up moments and open a false gap in a compound of a 4d or 5d metal that is really a metal, as many ruthenates and molybdates are.", "The remaining notes are on the crystal's structure and ground state.", "In r²SCAN+rVV10, a gap as narrow as this crystal's is often half the real one, or less."]}, "run_times": {"this_property": ["HSE06 single point with band energies, 3 runs (12 atoms, 36 k-points, spin-polarised): from 52 s (bands at 8 k-points) to 93 s (bands at 17 k-points) on 16 vCPUs (AMD EPYC), summing to 3.8 min.", "PBEsol+U single point, 2 runs (12 atoms, 16 k-points, spin-polarised): 11 to 12 s each on 4 vCPUs (AMD EPYC).", "PBEsol+U search for the lowest filling of the orbitals (12 atoms, 16 k-points, spin-polarised, light settings): 26 s on 4 vCPUs (AMD EPYC).", "HSE06 single point with band energies (12 atoms, 36 k-points, bands at 8 k-points, spin-polarised): 3.5 min on 16 vCPUs (AMD EPYC).", "r²SCAN+rVV10 single point with independent-particle optics, 2 runs (12 atoms, 400 k-points, spin-polarised): 71 s (1 k-point for the optics, 35 empty bands) and 15 min (65 empty bands, k·p interpolation between the k-points) on 16 vCPUs (AMD EPYC).", "Together these used 6.4 vCPU-hours."]}}